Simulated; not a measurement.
{"formula": "FrNaPo", "space_group": "P4/nmm", "property": "spin–orbit splittings at the band edges", "method": {"name": "r²SCAN with spin–orbit coupling", "program": "dft", "known_error": "In our tests on 11 semiconductors with no atom heavier than tellurium, r²SCAN's split-off energies were typically 5% under the measured ones (in Carrier and Wei, arXiv:cond-mat/0403409), while its gaps are usually too narrow, and its spin splittings have had only one test against measurement (Sakano et al., arXiv:1205.3005)."}, "notes": ["The bands, and so the gap, were made self-consistent with spin–orbit coupling, with no atom moved.", "The crystal has an inversion, which with time reversal keeps every level twofold, so no band's spins are split.", "The remaining notes are on the crystal's structure and ground state.", "Nearly all the compounds of Fr and Po from which the hull is built are copies of like elements' compounds, so a missing competing phase is likelier than usual.", "Without spin–orbit coupling, the gap in r²SCAN+rVV10 of a compound of Pb, Bi or Po can be far wider than the real one, as it is in PbTe and Bi₂Te₃.", "With spin–orbit coupling a gap in r²SCAN+rVV10 is usually too narrow, so it needn't be nearer the real one than the gap without."], "values": {"r²SCAN_gap_without_the_coupling_eV": 1.62, "r²SCAN_gap_with_the_coupling_eV": 0.94, "valence_top_at": "Z", "conduction_bottom_at": "Γ", "valence_spin_splitting_meV": 0, "valence_spin_splitting_coefficient_α_eV_Å": 0, "conduction_spin_splitting_meV": 0, "conduction_spin_splitting_coefficient_α_eV_Å": 0}, "structure": {"origin_choice": 2, "cell": {"a": 5.43, "c": 8.806}, "sites": [["Fr", "2c", 0.25, 0.25, 0.3458], ["Na", "2a", 0.75, 0.25, 0], ["Po", "2c", 0.25, 0.25, 0.8022]], "relaxed_in": "r²SCAN+rVV10", "starting_structure": "a guess, made by putting other elements into another crystal's structure, with its cell estimated from like compounds, by learned potentials and a fit to DFT's volumes"}, "ground_state": {"method": "r²SCAN+rVV10", "program": "dft", "energy_above_hull_meV_per_atom": 0, "magnetic_order": "none"}, "notes_on_the_results": {"notes": ["Without the coupling, neither edge is a threefold level that lies clear of the other bands, so no split-off energy is given."]}, "run_times": {"this_property": ["r²SCAN single point, 2 runs (6 atoms): 9 s (36 k-points) and 11 s (150 k-points) on 4 vCPUs (Intel Xeon).", "r²SCAN single point with band energies, 2 runs (6 atoms, 36 k-points): 10 s (bands at 12 k-points) and 15 s (bands at 44 k-points) on 4 vCPUs (Intel Xeon).", "r²SCAN+SOC single point with band energies (6 atoms, 36 k-points, with a search for the band edges over many further k-points): 88 s on 16 vCPUs (Intel Xeon).", "Together these used 26 vCPU-minutes."]}}